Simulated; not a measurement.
{"formula": "SmPO4", "space_group": "P2_1/c", "property": "orbital make-up of the electronic states", "method": {"name": "r²SCAN, with Löwdin's projections of the states", "program": "our DFT code", "known_error": "In our tests on 61 crystals, our DFT code and VASP agreed within 0.05 eV on a centre and 1 point on a share nine times in ten, but another choice of orbitals often changes a share by 10 to 60% of itself, and typically moves a centre by 0.1 eV, or by 0.3 for an early metal's d and 0.7 for a metal's p."}, "notes": ["Our DFT code projects the states on free atoms' orbitals, made orthogonal by Löwdin's method, and our own script averages over energy, so counts and shares are approximate.", "A shell's centre is the mean energy of the middle 80% of its filled states, over all its element's atoms, and its marks are the means around their 10% and 90% points. Its count includes its share of the bonds, so a formally empty shell has one too.", "What a shell has below the lowest energy that is counted, as in the 2s bands of N, O and F, is left out, so its count can be short.", "Energies are from the valence-band top, and states are counted down to −12 eV. A shell may have gaps between its marks, so its centre is a mean and needn't be a level. Weight in a distant band can pull a mark far out, and the centre too.", "The shares of the highest filled and the lowest empty state are means over any states that are degenerate with them. Those within 0.3 eV can differ, since a flatter band nearby can outweigh that state.", "The rest of the states lies in shells that aren't named, such as most elements' outer s, or in no orbital, as between the atoms. Most metals' empty p shells aren't projected on, so their neighbours' counts and shares take in part of that weight.", "The d shell of Sm is wide enough to take in part of the neighbours' states, so its weight in the filled states can be too high.", "The remaining notes are on the crystal's structure and ground state.", "Sm is calculated as trivalent, with its 4f electrons held in the core, so their moment and levels are left out. Its PAW file is pslibrary's, regenerated with an added f projector that was set by agreement with VASP.", "Sm's empty 4f level may really lie below the conduction band, and narrow the gap.", "The gap in r²SCAN is usually too narrow, unless a real 4f level lies inside it."], "values": {"filled_shells": {"Sm 5d": {"electrons_per_atom": 1.1, "centre_eV": -3.3, "lower_mark_eV": -6.1, "upper_mark_eV": -0.9}, "P 3p": {"electrons_per_atom": 1.0, "centre_eV": -4.95, "lower_mark_eV": -5.6, "upper_mark_eV": -3.2}, "O 2p": {"electrons_per_atom": 5.0, "centre_eV": -2.6, "lower_mark_eV": -5.7, "upper_mark_eV": -0.5}}, "shares_within_0.3_eV_of_the_valence_band_top_percent": {"O 2p": 97, "Sm 5d": 1, "the rest": 1}, "shares_within_0.3_eV_of_the_conduction_band_bottom_percent": {"Sm 5d": 84, "O 2p": 4, "P 3p": 2, "the rest": 9}, "shares_of_the_highest_filled_state_percent": {"O 2p": 98, "the rest": 1}, "shares_of_the_lowest_empty_state_percent": {"Sm 5d": 85, "P 3p": 2, "O 2p": 2, "the rest": 11}}, "structure": {"cell": {"a": 6.35, "b": 6.899, "c": 8.049, "beta": 126.07}, "sites": [["Sm", "4e", 0.1846, 0.1559, 0.2824], ["P", "4e", 0.3104, 0.6615, 0.1975], ["O", "4e", 0.1183, 0.6656, 0.6174], ["O", "4e", 0.1878, 0.5034, 0.2501], ["O", "4e", 0.3396, 0.6025, 0.0277], ["O", "4e", 0.4097, 0.2109, 0.1223]], "relaxed_in": "r²SCAN", "starting_structure": "a measured one from the Crystallography Open Database"}, "ground_state": {"method": "r²SCAN", "program": "our DFT code", "energy_above_hull_meV_per_atom": 0, "magnetic_order_without_4f_moments": "none"}, "run_times": {"this_property": ["Our DFT code, r²SCAN single point with density of states (24 atoms, 4×4×4 k-mesh, 648-point k-mesh for the density of states): 70 s on 16 vCPUs (AMD EPYC)."]}}